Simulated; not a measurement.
{"material": "amorphous SiO₂/largely crystalline HfO₂ with an oxide layer of 75% Sc and 25% Bi", "family": "dipole layers between amorphous silica and largely crystalline hafnia", "design": {"dopant": "Bi", "codopant": "Sc", "share": 75}, "added_cations_1e14_per_cm2": {"Bi": 1.81, "Sc": 5.44}, "method": "Learned potentials made this structure. NEP89 quenched the two films, and PET-MAD relaxed them, and then, with every mass set to 25 u, melted the middle of the stack at 5000 K, held it at 3200 K for 4.5 ps, cooled it to 1400 K in 9 ps and then to 100 K, and relaxed it. r²SCAN at 500 eV (PAW, Γ point, dipole correction) then relaxed it for up to 12 steps, towards 0.12 eV/Å. Atoms tagged 0 stayed where the potentials put them, and those tagged 2 moved as one body. The undoped stacks' and crystalline oxides' values were calculated beforehand in the DFT code, with the same PAW files. A threshold shift is the vacuum step of a blank, which is the same stack with a layer of HfO₂, less this stack's.", "check_against_measurements": "This method missed its check: for six elements, differences between mean shifts were 0.32 V off, where 0.25 was allowed and predicting no change gives 0.44. That supports a large change's direction, and not its size. The other quantities are unchecked. No measured shift was compared for Bi. Measured with Sc alone, in other stacks: −0.05 V for a whole film of its oxide, with fixed charge taken out (Adachi et al., ECS Transactions 11(4), 157, 2007).", "limits": "There is no silicon channel, gate metal or fixed charge, and the layer was put at the interface by hand. The potentials have no explicit long-range electrostatics. PET-MAD's energies favour large dipoles more than r²SCAN's do, so it probably exaggerates differences between layers. The slab's free faces can set its gap. The melt's height is fixed by an assumed volume for each oxide, which the added thickness mostly repeats.", "note": "This is one small glass. Its step scatters from glass to glass by 0.6 to 1.2 V, depending on the layer, so only the mean of many is a prediction. A state's shares are as the DFT code divides it among the atoms, and another division would give other shares.", "zero_of_the_shifts": "The blank only adds HfO₂ to HfO₂, which should shift nothing, yet its vacuum step lies 0.26 ± 0.05 V from that of the stack with no layer, for an unknown cause. So the zero of these shifts is unsure by about that much, and those from the blank were mostly more negative than the measured ones.", "threshold_shift_of_all_cells_V": {"mean": -0.292, "standard_error": 0.066, "cells": 126, "mean_from_the_stack_with_no_layer": -0.022}, "r2SCAN": {"vacuum_step_hafnia_less_silica_eV": -0.982, "slab_gap_eV": 4.491, "highest_filled_state_shares": {"Si": 0.0, "O": 0.95, "Hf": 0.05, "Sc": 0.0, "Bi": 0.0}, "lowest_empty_state_shares": {"Si": 0.01, "O": 0.34, "Hf": 0.24, "Sc": 0.41, "Bi": 0.0}, "threshold_shift_V": -0.545, "largest_force_left_eV_per_angstrom": 0.112, "dopants": {"Bi": {"effective_coordination_number": 3.85, "oxygen_bond_angstrom": 2.183, "share_of_its_oxygens_on_Si": 0.78, "share_of_its_oxygens_on_Hf": 0.11}, "Sc": {"effective_coordination_number": 5.22, "oxygen_bond_angstrom": 2.09, "share_of_its_oxygens_on_Si": 0.28, "share_of_its_oxygens_on_Hf": 0.72}}, "Si_O_Si_bridges": 40, "oxygens_on_one_Si": 16, "O_O_bonds": 0}, "structure_from_the_learned_potentials": {"cell_angstrom": [10.5, 10.5, 29.0], "elements": "Si O O O O O O O O O Si O Si O O Si Si Si O O O O Si O O O O O Si O O Si O O O Si Si O O O O O O O O Si O Si O O Si Si Si O Si Si Si Si O O Si O O Si O O O Si O O Si O O O Hf Hf Hf O O Hf Hf O O O O Hf O O O Hf O O Hf O O O Hf O O Hf Hf Hf O Hf O O O O Hf O Hf O O O Hf Hf O O O O Hf O Hf O Hf O O O O Hf O O O O O O O Hf O O O O Hf Hf O O Sc O O Bi O O O O Sc Bi Sc O Sc O O Sc O Sc", "tags": "10111111100010110000100100100100111111000100100010111111100011001100011121121111111122221112121212122121122122222111212221212212122211211121122211111111111111111111", "positions_angstrom": [[6.774, 5.974, 14.908], [1.604, 3.578, 8.627], [8.96, 1.655, 9.652], [0.368, 2.995, 10.868], [7.768, 5.548, 12.136], [8.134, 9.705, 9.84], [7.151, 0.135, 12.18], [5.839, 4.579, 10.165], [5.596, 9.266, 10.549], [5.848, 6.997, 8.99], [1.526, 3.075, 7.094], [8.261, 9.441, 5.363], [8.218, 0.941, 13.124], [1.726, 1.472, 7.029], [9.966, 6.737, 11.825], [0.547, 7.928, 11.831], [8.939, 3.014, 6.009], [4.393, 4.19, 7.036], [9.164, 0.213, 7.486], [5.529, 4.785, 5.978], [4.554, 1.098, 10.42], [5.599, 0.946, 6.192], [9.341, 0.075, 5.868], [0.122, 8.865, 13.086], [7.541, 5.536, 7.547], [2.897, 3.779, 6.43], [4.856, 2.602, 12.589], [0.413, 10.182, 5.606], [8.28, 0.438, 8.806], [2.048, 7.405, 12.162], [4.138, 5.215, 8.269], [7.196, 8.347, 5.995], [1.664, 5.242, 10.781], [7.712, 8.138, 11.823], [0.754, 0.529, 10.023], [10.186, 1.553, 10.714], [1.433, 9.631, 9.509], [5.553, 5.974, 16.058], [1.435, 9.415, 7.846], [3.192, 10.084, 5.958], [8.231, 4.339, 5.306], [7.417, 2.17, 13.8], [5.116, 2.912, 7.732], [6.744, 0.899, 8.521], [8.388, 6.69, 9.728], [7.1, 5.345, 5.988], [7.702, 2.66, 7.033], [7.386, 6.855, 8.491], [2.948, 9.521, 10.091], [7.171, 6.848, 5.307], [1.658, 3.73, 10.228], [4.942, 5.763, 9.57], [3.76, 1.938, 11.576], [8.016, 5.006, 15.32], [4.431, 10.12, 9.796], [8.429, 6.738, 11.345], [7.112, 9.441, 11.084], [1.708, 10.411, 6.59], [7.702, 8.119, 7.524], [9.097, 1.572, 5.217], [2.712, 7.784, 16.735], [5.827, 5.039, 13.859], [4.488, 10.1, 8.187], [6.295, 1.896, 7.33], [0.576, 8.514, 10.304], [2.691, 1.032, 12.339], [5.653, 8.899, 6.013], [4.717, 10.113, 6.578], [10.487, 3.394, 6.52], [3.042, 3.119, 10.752], [2.758, 6.008, 11.715], [3.998, 6.364, 10.736], [4.734, 5.979, 23.782], [3.789, 2.408, 19.802], [7.978, 3.496, 16.479], [6.173, 9.482, 22.256], [3.959, 5.053, 14.887], [6.492, 5.934, 20.061], [2.813, 6.471, 15.818], [8.002, 0.675, 19.666], [2.667, 7.727, 19.705], [6.47, 2.522, 20.086], [6.746, 4.183, 18.082], [9.326, 7.514, 18.164], [2.292, 5.981, 23.731], [0.922, 2.481, 22.251], [9.985, 9.48, 23.782], [5.058, 0.732, 21.965], [1.46, 7.558, 17.898], [5.361, 2.493, 18.346], [8.974, 9.365, 19.83], [10.307, 7.731, 21.968], [5.322, 9.504, 18.523], [5.059, 7.73, 21.969], [2.617, 9.232, 16.095], [10.308, 4.232, 21.966], [10.344, 9.267, 18.282], [2.292, 2.481, 23.724], [3.764, 9.503, 19.832], [8.838, 4.229, 23.36], [6.176, 2.48, 22.261], [7.906, 4.208, 19.738], [9.985, 5.98, 23.782], [7.828, 7.621, 19.674], [3.743, 3.137, 15.368], [5.058, 4.229, 21.968], [2.334, 0.728, 21.769], [9.057, 5.896, 20.038], [0.924, 5.981, 22.256], [2.292, 9.484, 23.729], [3.586, 4.228, 23.357], [7.543, 2.483, 23.738], [7.586, 4.226, 21.775], [6.256, 2.437, 16.349], [2.755, 4.2, 19.603], [10.479, 5.873, 18.574], [7.586, 0.736, 21.776], [1.252, 2.404, 20.09], [7.585, 7.73, 21.774], [4.733, 9.48, 23.78], [3.586, 0.729, 23.354], [9.003, 2.458, 19.762], [6.172, 5.979, 22.258], [9.235, 4.341, 18.029], [3.587, 7.729, 23.358], [7.543, 9.484, 23.729], [6.464, 9.443, 20.179], [2.336, 4.232, 21.77], [1.209, 9.454, 19.892], [8.838, 7.73, 23.358], [9.986, 2.479, 23.78], [10.307, 0.73, 21.964], [10.073, 9.149, 16.182], [3.75, 6.042, 19.742], [4.734, 2.478, 23.783], [4.189, 4.177, 18.089], [1.484, 1.019, 17.803], [2.574, 0.793, 19.563], [7.543, 5.982, 23.731], [1.393, 0.807, 14.907], [1.222, 6.115, 20.136], [2.336, 7.73, 21.774], [0.923, 9.481, 22.254], [8.839, 0.73, 23.359], [4.102, 0.752, 17.894], [4.236, 0.484, 14.799], [0.032, 2.527, 18.365], [6.592, 0.611, 18.263], [6.468, 7.824, 18.193], [2.562, 9.947, 13.732], [3.946, 7.832, 17.861], [9.453, 0.561, 18.045], [3.164, 5.275, 13.09], [7.48, 7.397, 14.63], [5.361, 2.07, 14.534], [6.751, 3.768, 11.842], [9.117, 8.542, 14.498], [8.736, 0.026, 14.375], [10.13, 0.644, 15.808], [9.52, 1.242, 12.173], [9.67, 2.495, 16.308], [5.301, 5.964, 18.256], [1.304, 4.287, 18.218], [2.913, 1.13, 16.211]]}, "structure_after_r2SCAN": {"cell_angstrom": [10.5, 10.5, 29.0], "elements": "Si O O O O O O O O O Si O Si O O Si Si Si O O O O Si O O O O O Si O O Si O O O Si Si O O O O O O O O Si O Si O O Si Si Si O Si Si Si Si O O Si O O Si O O O Si O O Si O O O Hf Hf Hf O O Hf Hf O O O O Hf O O O Hf O O Hf O O O Hf O O Hf Hf Hf O Hf O O O O Hf O Hf O O O Hf Hf O O O O Hf O Hf O Hf O O O O Hf O O O O O O O Hf O O O O Hf Hf O O Sc O O Bi O O O O Sc Bi Sc O Sc O O Sc O Sc", "tags": "10111111100010110000100100100100111111000100100010111111100011001100011121121111111122221112121212122121122122222111212221212212122211211121122211111111111111111111", "positions_angstrom": [[6.994, 5.656, 14.676], [1.604, 3.578, 8.627], [8.99, 1.632, 9.659], [0.42, 2.92, 10.873], [7.842, 5.477, 11.997], [8.129, 9.695, 9.832], [7.182, 0.16, 12.16], [5.868, 4.567, 10.135], [5.584, 9.273, 10.57], [5.848, 6.997, 8.99], [1.526, 3.075, 7.094], [8.261, 9.441, 5.363], [8.381, 0.801, 13.09], [1.726, 1.472, 7.029], [9.918, 6.843, 11.965], [0.634, 7.898, 11.8], [8.939, 3.014, 6.009], [4.393, 4.19, 7.036], [9.164, 0.213, 7.486], [5.529, 4.785, 5.978], [4.554, 1.11, 10.308], [5.599, 0.946, 6.192], [9.341, 0.075, 5.868], [0.344, 8.947, 12.984], [7.541, 5.536, 7.547], [2.897, 3.779, 6.43], [4.989, 2.504, 12.474], [0.413, 10.182, 5.606], [8.28, 0.438, 8.806], [2.066, 7.252, 12.189], [4.138, 5.215, 8.269], [7.196, 8.347, 5.995], [1.632, 5.212, 10.748], [7.665, 8.125, 11.812], [0.787, 0.464, 9.967], [10.248, 1.48, 10.682], [1.463, 9.567, 9.488], [5.78, 5.573, 15.818], [1.435, 9.415, 7.846], [3.192, 10.084, 5.958], [8.231, 4.339, 5.306], [7.72, 2.086, 13.805], [5.116, 2.912, 7.732], [6.744, 0.899, 8.521], [8.438, 6.743, 9.7], [7.1, 5.345, 5.988], [7.702, 2.66, 7.033], [7.386, 6.855, 8.491], [2.969, 9.468, 10.098], [7.171, 6.848, 5.307], [1.675, 3.694, 10.221], [4.959, 5.744, 9.559], [3.811, 1.927, 11.504], [8.25, 4.698, 15.044], [4.431, 10.104, 9.783], [8.431, 6.756, 11.319], [7.106, 9.449, 11.075], [1.708, 10.411, 6.59], [7.702, 8.119, 7.524], [9.097, 1.572, 5.217], [3.009, 7.408, 16.43], [6.023, 4.752, 13.602], [4.488, 10.1, 8.187], [6.295, 1.896, 7.33], [0.642, 8.402, 10.252], [2.759, 1.019, 12.267], [5.653, 8.899, 6.013], [4.717, 10.113, 6.578], [10.487, 3.394, 6.52], [3.092, 3.146, 10.729], [2.788, 5.894, 11.673], [3.996, 6.346, 10.701], [5.169, 5.531, 23.46], [4.161, 1.984, 19.522], [8.242, 3.088, 16.089], [6.608, 9.034, 21.934], [4.174, 4.673, 14.668], [6.896, 5.489, 19.746], [3.051, 6.03, 15.612], [8.38, 0.249, 19.336], [3.05, 7.315, 19.385], [6.876, 2.078, 19.774], [7.089, 3.753, 17.762], [9.68, 7.08, 17.858], [2.727, 5.533, 23.409], [1.357, 2.033, 21.928], [10.42, 9.033, 23.46], [5.493, 0.284, 21.642], [1.786, 7.187, 17.607], [5.711, 2.06, 18.076], [9.365, 8.936, 19.52], [10.742, 7.283, 21.646], [5.69, 9.078, 18.215], [5.494, 7.282, 21.647], [2.869, 8.806, 15.704], [10.743, 3.784, 21.644], [10.703, 8.838, 17.987], [2.727, 2.033, 23.402], [4.172, 9.068, 19.558], [9.273, 3.781, 23.037], [6.61, 2.033, 21.939], [8.289, 3.784, 19.397], [10.42, 5.532, 23.46], [8.204, 7.191, 19.349], [3.968, 2.759, 15.163], [5.493, 3.782, 21.646], [2.769, 0.28, 21.447], [9.463, 5.453, 19.737], [1.358, 5.534, 21.934], [2.727, 9.036, 23.407], [4.021, 3.78, 23.034], [7.978, 2.035, 23.416], [8.021, 3.778, 21.453], [6.488, 2.034, 16.1], [3.107, 3.782, 19.287], [10.836, 5.439, 18.255], [8.021, 0.288, 21.453], [1.638, 1.982, 19.781], [8.02, 7.282, 21.452], [5.168, 9.032, 23.458], [4.021, 0.281, 23.032], [9.389, 2.037, 19.436], [6.607, 5.532, 21.936], [9.568, 3.945, 17.669], [4.022, 7.281, 23.036], [7.978, 9.036, 23.407], [6.874, 9.002, 19.852], [2.771, 3.784, 21.448], [1.601, 9.027, 19.59], [9.272, 7.282, 23.036], [10.421, 2.031, 23.457], [10.742, 0.282, 21.642], [10.293, 8.737, 15.889], [4.145, 5.638, 19.41], [5.168, 2.03, 23.461], [4.532, 3.742, 17.8], [1.828, 0.601, 17.536], [2.958, 0.362, 19.267], [7.978, 5.534, 23.409], [1.679, 0.491, 14.726], [1.632, 5.656, 19.802], [2.77, 7.282, 21.452], [1.358, 9.033, 21.932], [9.274, 0.282, 23.037], [4.442, 0.32, 17.615], [4.514, 0.149, 14.546], [0.377, 2.12, 18.048], [6.958, 0.179, 17.945], [6.812, 7.379, 17.891], [2.806, 9.731, 13.449], [4.262, 7.485, 17.523], [9.817, 0.136, 17.735], [3.275, 5.053, 12.945], [7.628, 7.112, 14.448], [5.594, 1.74, 14.312], [6.851, 3.681, 11.724], [9.267, 8.255, 14.253], [8.814, -0.25, 14.252], [10.404, 0.244, 15.552], [9.665, 1.059, 12.132], [9.938, 2.088, 16.005], [5.664, 5.517, 17.976], [1.655, 3.842, 17.896], [3.212, 0.824, 15.974]]}, "run_times": ["melt and quench of 2 cells with the learned potential PET-MAD, 64 runs (164 atoms): 3,296 to 5,388 s each on 4 vCPUs (AMD EPYC).", "r²SCAN relaxation, 126 runs (164 atoms): 92 to 1,962 s each on 16 vCPUs (AMD EPYC, Intel Xeon).", "HSE06 single point, 4 runs (164 atoms): 405 to 858 s each on 16 vCPUs (AMD EPYC, Intel Xeon)."]}